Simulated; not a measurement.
{"formula": "Rb2IF7", "space_group": "C2/c", "property": "effective masses", "method": {"name": "r²SCAN without spin–orbit coupling or phonons, as the bare bands' conductivity masses, averaged over each edge's carriers at 300 K", "program": "The DFT code and BoltzTraP2 26.3.1"}, "notes": ["A carrier's mass is the harmonic mean over directions.", "The distance to the next band is the least at one k-point, among the states within 0.1 eV of the edge.", "Spin–orbit coupling on its heavy atoms can change the masses markedly.", "Values are capped at 50 mₑ. A heavier mass is only rough, and the interpolation's noise can make it far too light.", "The remaining notes are on the crystal's structure and ground state.", "The gap of a halide in r²SCAN is typically 25 to 35% too narrow, by our tests.", "With spin–orbit coupling a gap in r²SCAN is usually too narrow, so it needn't be nearer the real one than the gap without."], "caution": "Some of these results are doubtful; see the notes after them.", "values": {"electron_mass_mₑ": 6.6, "electron_masses_by_direction_mₑ": {"along c": 2.5, "along b": 19, "normal to the bc plane": "over 50"}, "electron_density_of_states_mass_mₑ": 9.7, "effective_density_of_conduction_states_at_300_K_per_cm3": 7.5e+20, "conduction_bottom_at": "Γ", "distance_to_the_next_conduction_band_eV": 0.11, "hole_mass_mₑ": 21, "hole_masses_by_direction_mₑ": {"normal to the bc plane": 16, "along b": 20, "along c": 30}, "hole_density_of_states_mass_mₑ": 25, "effective_density_of_valence_states_at_300_K_per_cm3": 3.1e+21, "valence_top_at": "Γ", "distance_to_the_next_valence_band_eV": 0.0}, "structure": {"cell": {"a": 14.526, "b": 6.809, "c": 9.055, "beta": 130.62}, "sites": [["Rb", "8f", 0.1745, 0.0277, 0.2504], ["I", "4e", 0, 0.5519, 0.25], ["F", "4e", 0, 0.848, 0.25], ["F", "8f", 0.0776, 0.3684, 0.024], ["F", "8f", 0.1103, 0.3006, 0.4181], ["F", "8f", 0.1613, 0.38, 0.8251]], "relaxed_in": "r²SCAN", "starting_structure": "a calculated one from the Alexandria database"}, "ground_state": {"method": "r²SCAN", "program": "dft", "energy_above_hull_meV_per_atom": 5, "magnetic_order": "none"}, "notes_on_the_results": {"notes": ["Electrons, whose edge lies at Γ: 2.53 mₑ along c, 18.9 along b and 250 normal to the bc plane, with a harmonic mean of 6.64. Their density-of-states mass, with all bands and valleys, is 9.67 mₑ. At the edge's own wavevector, the next band lies 0.33 eV higher. Among the states within 0.1 eV of the edge, that vertical distance falls to about 0.11 eV.", "The remaining notes are on the crystal's structure and ground state.", "The crystal's relaxation moved far from the starting structure.", "The crystal lies 5 meV per atom above another structure of this formula, one built by analogy with a form of Cs₂IF₇, in space group P-1."], "on_the_method": {"known_error": "We have no test on bands as narrow as its electrons' and holes', whose masses depend strongly on the functional, and whose real carriers often hop as small polarons."}}, "run_times": {"this_property": ["r²SCAN single point with band energies, 5 runs (20 atoms, 30 k-points): from 7 s (bands at 46 k-points) to 67 s (bands at 320 k-points) on 16 vCPUs, summing to 3.1 min.", "r²SCAN single point with band energies (20 atoms, 30 k-points, bands at 1 k-point): 13 s on 4 vCPUs (Intel Xeon).", "BoltzTraP2, band interpolation and Boltzmann transport (20 atoms, 4 bands, 569 irreducible k-points): 4 s on 4 vCPUs (AMD EPYC).", "Together these used 51 vCPU-minutes."]}}